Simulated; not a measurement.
{"formula": "Ca2Cu2Ge", "space_group": "C2/c", "property": "optical response and colour of a metal", "method": {"name": "r²SCAN", "program": "dft", "known_error": "In our tests on 21 metals, its reflectance near 633 nm missed the measured one by 4 percentage points in the median, but by 19 to 28 in copper, TiN and AuAl₂, and in an earlier test by 38 in VN."}, "notes": ["The spectrum is that of independent particles, without local fields or spin–orbit coupling. The free electrons' damping isn't calculated, but taken as 0.1 eV. The transitions between bands are smeared by 0.1 eV, and their lifetimes, which would smooth peaks and dips, are left out.", "A reflectance is a flat surface's at normal incidence, and the colour is that of its mirror reflection in daylight. They and ε are means over polarisations. The film is free-standing and has that mean ε, and the sunlight is AM1.5G. The sphere is far smaller than the wavelength, and a value for a range is a mean over photon energy.", "r²SCAN puts the filled d bands of Cu too high, so any transitions from them begin too low, in a true metal by some tenths of an eV.", "The lowest plasmon is taken as the first energy at which ε₁ rises through zero with an ε₂ under 2, or under 5 if that zero is sharp. The strongest peak of energy loss can lie far higher. Over 8 eV ε₁ often grazes zero, so the plasmon can be many eV wide, and another zero could have counted. Its energy hasn't been tested against measurement."], "values": {"unscreened_plasma_energy_of_free_electrons_eV": 2.04, "least_unscreened_plasma_energy_over_polarisations_eV": 1.53, "polarisation_of_plasmon_and_onset": "in the direction in which the crystal conducts best", "lowest_plasmon_eV": 12.52, "interband_onset_eV": null, "reflectance_percent": {"450 nm": 52, "550 nm": 57, "633 nm": 58, "650 nm": 58}, "permittivity_at_633_nm": {"ε1": -4.9, "ε2": 19}, "interband_ε2": {"0.5 eV": 47, "0.75 eV": 46, "1 eV": 42, "1.25 eV": 31, "1.5 eV": 24, "2 eV": 19, "3 eV": 8.2, "5 eV": 5.8}, "plasmonic_quality_−ε1/ε2_at_633_nm": 0.25, "colour_CIELAB": {"L*": 80, "a*": 0, "b*": 5, "C*": 5}, "sunlight_absorbed_by_an_opaque_piece_percent": 43, "daylight_through_a_10_nm_film_percent": 29, "width_of_hyperbolic_range_eV": 0.0, "absorption_of_a_small_sphere_in_water_um2_per_um3": {"400 to 700 nm": 23, "700 to 1350 nm": 5.4}, "mean_interband_ε2_from_800_to_2500_nm": 38}, "structure": {"cell": {"a": 9.317, "b": 5.513, "c": 7.942, "beta": 103.02}, "sites": [["Ca", "8f", 0.1521, 0.1316, 0.154], ["Cu", "8f", 0.1315, 0.3688, 0.5], ["Ge", "4e", 0, 0.6405, 0.25]], "relaxed_in": "r²SCAN", "starting_structure": "a calculated one from the Alexandria database"}, "ground_state": {"method": "r²SCAN", "program": "dft", "energy_above_hull_meV_per_atom": 78, "magnetic_order": "none"}, "notes_on_the_results": {"notes": ["The free electrons' plasma energy is 2.04 eV (2.5 at 31° from c, 2.0 at 44° from a and 1.5 along b). The plasmon is given for light polarised in the direction in which the crystal conducts best. That polarisation's ε₁ first rises through zero at 0.35 eV, but with an ε₂ of 61 that is too damped to count as a plasmon. The lowest zero that is sharp, or has little loss, is the plasmon at 12.52 eV.", "For light polarised in the direction in which the crystal conducts best, the ε₂ of the transitions between bands is already over 1 at 0.3 eV, the lowest energy that is looked at, so no onset is given. A clear window, in which it stays under 1 just above the plasmon, is looked for only where the plasmon lies under 5 eV.", "At 633 nm, by axis, ε is −12 + 23i at 20° from c, −5.0 + 18i at 33° from a and 2.6 + 17i along b. Depending on the polarisation, the reflectance runs from 49 to 67%, a contrast of 18 points.", "The absorption of a small sphere of it in water has no strong, clear peak between 0.5 and 5 eV, but rises to 83 μm² per μm³ by 5 eV. The sphere's plasmon needs ε₁ near −3.5 and a small ε₂.", "From 3.23 eV to 4.60 eV, ε₁ is negative for one polarisation and positive for another, and that is the widest of several such stretches. But to count as hyperbolic it has to be larger in size than ε₂ in both, and no such range is 0.05 eV wide. Within that stretch it comes nearest at 3.56 eV, where ε is −2.7 + 6.7i along a and 2.3 + 7.8i perpendicular to the ab plane."]}, "run_times": {"this_property": ["r²SCAN single point with independent-particle optics (10 atoms, 300 k-points, 150-point k-mesh for the optics, 151 bands, k·p interpolation between the k-points): 2.6 min on 4 vCPUs (AMD EPYC)."]}}